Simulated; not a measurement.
{"formula": "Mg5Ga2Sn2", "space_group": "Cmce", "property": "relaxed structure and formation energy", "method": {"name": "r²SCAN", "program": "dft", "known_error": "On alloys and other crystals with few anions or none in our tests, it missed measured formation enthalpies by 0.05 eV per atom and volumes by 1.5% on average. Its competing phases and elements may have used any of our builds. Put on one zero, their energies agreed within 0.13 meV per atom in nine of ten, but about one magnetic run in fifty ended in another state."}, "notes": ["A learned potential took the relaxation's first steps, and DFT finished it. No distortion of lower symmetry was looked for, except any that an order of spins or orbitals brings, so the crystal may be unstable against one.", "The values with spin–orbit coupling rest on a further run, with no atom moved. All the others leave it out.", "The hull is built from a list of measured and predicted phases of these elements, in the same method. Most of those were relaxed by a learned potential and then loosely by DFT, which in a few left the potential's cell as it was.", "The states at the Fermi level are averaged over about 0.1 eV.", "A label such as Mg1 counts that element's sites, in the structure's order.", "The formation energy is relative to hcp Mg, α-Ga and grey Sn.", "Our list of phases has no other structure of this formula, so none was compared.", "r²SCAN puts grey tin, the reference for Sn, about 0.1 eV per atom too far below white tin, the metal (against the real difference in Mehl et al., arXiv:2010.07168). So a metal's formation energy can be about 0.1 eV too high for each Sn atom, as our fit to measured intermetallics also finds, with a wide scatter. That changes its energy above the hull only where elemental Sn is a competing phase."], "values": {"formation_energy_eV_per_atom": -0.109, "energy_above_hull_meV_per_atom": 114, "cohesive_energy_eV_per_atom": 2.42, "band_gap_eV": 0.0, "states_at_fermi_level_per_eV_per_atom": 0.37, "unenhanced_sommerfeld_coefficient_mJ_per_K2_per_mol_of_atoms": 0.87, "density_g_per_cm3": 4.19, "volume_Å3_per_atom": 21.94, "magnetic_order": "none", "formation_energy_with_spin_orbit_eV_per_atom": -0.11, "band_gap_with_spin_orbit_eV": 0.0, "states_at_fermi_level_with_spin_orbit_per_eV_per_atom": 0.37, "dimensions_of_bonding": 3, "is_polar": false, "nearest_neighbours_Å": {"Ga–Ga": 2.53, "Mg–Ga": 2.7, "Mg–Sn": 2.99}, "neighbours": {"Mg1": "4 Ga (2 at 2.70 and 2 at 2.72 Å) and 8 Mg at 3.25 Å [distorted cuboctahedron]", "Mg2": "3 Ga (1 at 2.79, 1 at 2.90 and 1 at 2.92 Å), 3 Sn (1 at 2.99 and 2 at 3.12 Å) and 7 Mg at 3.25 to 3.62 Å", "Ga": "1 Ga at 2.53 Å and 8 Mg at 2.70 to 2.92 Å", "Sn": "6 Mg (2 at 2.99 and 4 at 3.12 Å) and 4 Sn at 3.52 Å"}, "lowest_mixture_of_other_formulas": [{"formula": "Mg2Sn", "space_group": "Fm-3m", "share_of_atoms": 0.667, "formation_energy_eV_per_atom": -0.26, "structure_is_from": "the Materials Project"}, {"formula": "MgGa2", "space_group": "P6_3/mmc", "share_of_atoms": 0.333, "formation_energy_eV_per_atom": -0.149, "structure_is_from": "the Materials Project"}], "energy_above_that_mixture_meV_per_atom": 114}, "structure": {"cell": {"a": 16.56, "b": 6.9, "c": 6.911}, "sites": [["Mg", "4a", 0, 0, 0], ["Mg", "16g", 0.1215, 0.1721, 0.3277], ["Ga", "8f", 0, 0.1287, 0.6308], ["Sn", "8d", 0.2292, 0, 0]], "relaxed_in": "r²SCAN", "before_relaxation": {"source": "a calculated one from the Alexandria database", "space_group": "Cmce", "cell": {"a": 16.768, "b": 6.927, "c": 6.965}, "sites": [["Mg", "4a", 0, 0, 0], ["Mg", "16g", 0.1227, 0.1741, 0.3266], ["Ga", "8f", 0, 0.1302, 0.6303], ["Sn", "8d", 0.2299, 0, 0]]}}, "notes_on_the_results": {"notes": ["No lower state came from starting with parallel or opposed spins."]}, "run_times": {"relaxation_and_ground_state": ["The learned potential PET-MAD, first guess at the structure, which DFT may not use (18 atoms): 11 s on 4 vCPUs (AMD EPYC).", "r²SCAN single point, 3 runs (18 atoms): from 16 s (96 k-points, light settings) to 48 s (36 k-points, spin-polarised) on 4 vCPUs (Intel Xeon), summing to 87 s.", "r²SCAN single point, 9 runs: from 11 s (18 atoms, 144 k-points, light settings) to 71 s (36 atoms, 72 k-points, spin-polarised, light settings) on 16 vCPUs (Intel Xeon), summing to 3.8 min.", "r²SCAN relaxation (18 atoms, 120 k-points, 5 steps): 9 s on 16 vCPUs (AMD EPYC).", "r²SCAN single point with band energies (18 atoms, 120 k-points, bands at 128 k-points): 24 s on 16 vCPUs (Intel Xeon).", "r²SCAN single point with density of states (18 atoms, 75 k-points, 600-point k-mesh for the density of states): 9 s on 16 vCPUs (AMD EPYC).", "r²SCAN+SOC single point with density of states (18 atoms, 75 k-points, 600-point k-mesh for the density of states): 87 s on 16 vCPUs (Intel Xeon).", "Together these used 1.7 vCPU-hours."]}}